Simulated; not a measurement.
{"formula": "NaI", "space_group": "Fm-3m", "property": "sound speeds, the Debye temperature, and rough estimates of the thermal conductivity", "method": {"name": "Christoffel's equation for sound, starting from the crystal as relaxed in PBE", "program": "dft", "run_in": "PBE", "by_quantity": ["Debye temperature, longitudinal speed of sound, transverse speed of sound: PBE, from the elastic constants"], "in_general": "The elastic constants, from strained cells in the ground state's own method, give the speeds and the Debye temperature. Cahill's model gives the conductivity of a glass, and Slack's formula a rough one for the crystal, with no scattering calculated and the anharmonicity guessed from Poisson's ratio. In our test on 51 measured crystals, with r²SCAN's elastic constants, Slack's was typically off by a factor of 2.6, either way. The ground state's own program gives the stresses. Our own scripts fit the elastic constants to them, and apply the published formulas."}, "values": {"longitudinal_sound_speed_of_a_polycrystal_in_km/s": 2.71, "shear_sound_speed_of_a_polycrystal_in_km/s": 1.53, "Debye_mean_of_the_sound_speeds_in_km/s": 1.7, "highest_sound_speed_in_any_direction_in_km/s": 2.88, "lowest_sound_speed_in_any_direction_in_km/s": 1.4, "acoustic_impedance_of_a_polycrystal_in_MRayl": 9.7, "Debye_temperature_from_the_elastic_constants_in_K": 155, "least_lattice_thermal_conductivity_at_300_K_by_Cahill's_model_in_W/(m_K)": 0.3, "lattice_thermal_conductivity_at_300_K_by_Slack's_formula_in_W/(m_K)": 2.4}, "structure": {"cell": {"a": 6.53}, "sites": [["Na", "4a", 0, 0, 0], ["I", "4b", 0.5, 0.5, 0.5]], "relaxed_in": "PBE", "starting_structure": "a measured one from the Crystallography Open Database"}, "notes_on_the_results": {"notes": ["Sound, from the elastic constants by the DFT code's PBE: in a polycrystal 2.71 km/s lengthwise and 1.53 in shear, from a bulk modulus of 15.1 GPa, a shear modulus of 8.4 GPa and a density of 3.58 g/cm³. Its acoustic impedance is 9.7 MRayl.", "The three waves' speeds in km/s are 2.88, 1.40 and 1.40 along a. Over all directions they range from 1.40 to 2.88.", "Debye temperature: 155 K, from a mean speed of 1.70 km/s, which is over the single crystal's directions and weights the slowest waves most.", "Cahill's model gives 0.30 W/(m K) at 300 K for the conductivity that its lattice would have as a glass, which is roughly the least that it could have.", "Slack's formula gives 2.4 W/(m K) at 300 K, for 2 atoms in the primitive cell and a Grüneisen parameter of 1.58, which is only guessed from Poisson's ratio, 0.27. No scattering of phonons was calculated."]}, "run_times": {"this_calculation": ["PBE relaxation in a fixed cell for the elastic constants, 2 runs (2 atoms, 7×7×7 k-mesh, 1 step): 1 to 2 s each on 4 vCPUs (Intel Xeon)."]}}